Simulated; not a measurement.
{"material": "amorphous SiO₂/largely crystalline HfO₂ with an oxide layer of 50% Hg and 50% Ta", "family": "dipole layers between amorphous silica and largely crystalline hafnia", "design": {"dopant": "Hg", "codopant": "Ta", "share": 50}, "added_cations_1e14_per_cm2": {"Hg": 3.63, "Ta": 3.63}, "method": "Learned potentials made this structure. NEP89 quenched the two films, and PET-MAD relaxed them, and then, with every mass set to 25 u, melted the middle of the stack at 5000 K, held it at 3200 K for 4.5 ps, cooled it to 1400 K in 9 ps and then to 100 K, and relaxed it. r²SCAN at 500 eV (PAW, Γ point, dipole correction) then relaxed it for up to 12 steps, towards 0.12 eV/Å. Atoms tagged 0 stayed where the potentials put them, and those tagged 2 moved as one body. The undoped stacks' and crystalline oxides' values were calculated beforehand in the DFT code, with the same PAW files. A threshold shift is the vacuum step of a blank, which is the same stack with a layer of HfO₂, less this stack's.", "check_against_measurements": "This method missed its check: for six elements, differences between mean shifts were 0.32 V off, where 0.25 was allowed and predicting no change gives 0.44. That supports a large change's direction, and not its size. The other quantities are unchecked. No measured shift was compared for Hg.", "limits": "There is no silicon channel, gate metal or fixed charge, and the layer was put at the interface by hand. The potentials have no explicit long-range electrostatics. PET-MAD's energies favour large dipoles more than r²SCAN's do, so it probably exaggerates differences between layers. The slab's free faces can set its gap. The melt's height is fixed by an assumed volume for each oxide, which the added thickness mostly repeats.", "note": "This is one small glass. Its step scatters from glass to glass by 0.6 to 1.2 V, depending on the layer, so only the mean of many is a prediction. A state's shares are as the DFT code divides it among the atoms, and another division would give other shares.", "zero_of_the_shifts": "The blank only adds HfO₂ to HfO₂, which should shift nothing, yet its vacuum step lies 0.26 ± 0.05 V from that of the stack with no layer, for an unknown cause. So the zero of these shifts is unsure by about that much, and those from the blank were mostly more negative than the measured ones.", "r2SCAN": {"vacuum_step_hafnia_less_silica_eV": -1.216, "slab_gap_eV": 3.341, "highest_filled_state_shares": {"O": 0.92, "Si": 0.0, "Hf": 0.03, "Hg": 0.05, "Ta": 0.0}, "lowest_empty_state_shares": {"O": 0.49, "Si": 0.01, "Hf": 0.07, "Hg": 0.36, "Ta": 0.08}, "threshold_shift_V": -0.167, "largest_force_left_eV_per_angstrom": 0.043, "dopants": {"Hg": {"effective_coordination_number": 2.04, "oxygen_bond_angstrom": 1.988, "share_of_its_oxygens_on_Si": 0.38, "share_of_its_oxygens_on_Hf": 0.5}, "Ta": {"effective_coordination_number": 5.34, "oxygen_bond_angstrom": 1.957, "share_of_its_oxygens_on_Si": 0.15, "share_of_its_oxygens_on_Hf": 0.8}}, "Si_O_Si_bridges": 42, "oxygens_on_one_Si": 12, "O_O_bonds": 0}, "structure_from_the_learned_potentials": {"cell_angstrom": [10.5, 10.5, 29.0], "elements": "O O O O O O O O Si O Si O O O Si O Si O O Si O Si O O Si Si Si O O O Si O O O Si O Si O O O Si O O O O O O O O Si Si Si Si O Si O O O O Si O O Si O Si O Si O O O Si Si Hf O O Hf Hf O O O O Hf O O O O O Hf O Hf O O O O Hf O O Hf O Hf O Hf O O O O O O Hf O O O O Hf Hf Hf O Hf O O Hf O O O Hf O Hf O O O Hf Hf O O Hf O Hf O O O Hf O Hf O O O O O O O Hg O Ta O Ta Hg Hg Hg O Ta O O Ta O O O", "tags": "0010101011011011001010000001111001010101011010001010001011110011101010112121222212122121111211212112121222112222121121221121221221221121111212111111111111111111111111", "positions_angstrom": [[5.346, 7.885, 5.37], [6.791, 5.822, 5.771], [9.895, 9.68, 11.846], [0.037, 2.566, 6.586], [4.154, 2.468, 18.12], [3.437, 4.273, 8.005], [8.804, 5.711, 11.844], [1.665, 0.792, 5.618], [2.382, 8.464, 10.112], [6.778, 0.428, 10.22], [1.586, 2.216, 6.38], [7.361, 4.692, 9.922], [1.388, 9.747, 9.894], [2.336, 8.826, 7.116], [7.539, 10.017, 9.135], [1.599, 3.354, 9.69], [7.77, 0.373, 6.219], [4.191, 5.452, 5.746], [7.571, 3.553, 12.452], [1.474, 7.513, 7.593], [2.793, 7.5, 15.995], [8.383, 5.905, 6.04], [7.542, 0.557, 7.814], [5.347, 9.317, 7.566], [9.937, 8.491, 5.83], [5.214, 8.133, 8.681], [2.143, 9.734, 5.755], [10.463, 3.624, 11.728], [3.395, 6.033, 12.172], [3.985, 8.45, 9.708], [10.389, 10.214, 10.405], [5.153, 6.782, 7.766], [8.458, 3.424, 7.905], [2.158, 2.131, 11.9], [2.932, 2.97, 8.82], [4.956, 5.896, 14.213], [5.375, 6.476, 6.168], [6.127, 3.175, 14.589], [8.534, 5.994, 7.665], [2.22, 8.194, 11.709], [9.028, 3.075, 6.407], [0.635, 4.336, 16.582], [9.906, 5.013, 9.561], [8.937, 9.77, 5.92], [0.919, 6.038, 11.348], [9.098, 7.178, 5.293], [3.725, 9.862, 5.314], [1.899, 6.135, 6.813], [9.154, 9.794, 9.424], [8.52, 4.809, 8.776], [4.679, 5.273, 12.725], [2.922, 4.879, 6.574], [5.168, 9.394, 5.938], [10.449, 7.977, 7.284], [0.456, 7.925, 19.167], [0.84, 8.941, 5.051], [6.75, 8.509, 9.261], [0.0, 1.34, 10.475], [7.839, 7.22, 18.018], [0.918, 2.577, 10.941], [6.382, 10.398, 5.505], [2.355, 1.893, 7.766], [1.954, 6.717, 12.355], [3.973, 2.476, 10.031], [7.59, 2.923, 13.966], [8.192, 1.866, 5.71], [3.759, 2.357, 11.676], [2.261, 3.598, 5.782], [1.768, 7.3, 9.156], [8.988, 4.465, 5.556], [10.16, 5.113, 11.149], [7.416, 4.905, 11.539], [4.023, 2.464, 23.524], [4.092, 0.755, 20.076], [2.734, 4.217, 23.894], [1.035, 6.32, 15.781], [1.357, 4.216, 22.424], [0.235, 9.466, 22.128], [8.015, 5.959, 21.933], [8.009, 9.461, 21.933], [5.777, 6.0, 18.963], [4.02, 9.464, 23.525], [7.98, 8.478, 15.277], [5.488, 5.965, 22.126], [5.174, 7.714, 23.945], [6.895, 4.158, 20.282], [2.761, 9.464, 21.941], [2.616, 3.575, 16.853], [2.943, 5.464, 17.898], [4.702, 1.852, 14.556], [6.777, 2.301, 18.418], [7.979, 7.713, 23.886], [6.753, 0.569, 20.283], [6.693, 9.562, 18.289], [1.356, 7.717, 22.426], [1.191, 9.371, 18.799], [2.728, 0.714, 23.896], [2.957, 9.548, 19.866], [1.614, 7.436, 20.217], [4.025, 5.964, 23.522], [5.322, 7.418, 16.792], [6.608, 4.216, 22.419], [1.601, 2.513, 18.297], [10.42, 7.717, 23.949], [5.176, 4.215, 23.947], [2.731, 7.717, 23.897], [1.77, 4.271, 20.342], [4.278, 4.099, 20.032], [9.268, 9.464, 23.517], [2.765, 5.968, 21.941], [0.238, 2.467, 22.128], [5.484, 9.466, 22.129], [2.646, 5.086, 15.353], [9.27, 2.465, 23.518], [5.458, 0.738, 18.596], [8.374, 2.69, 19.728], [5.171, 0.716, 23.949], [2.868, 2.514, 19.879], [7.978, 0.717, 23.882], [10.418, 0.715, 23.946], [0.346, 0.879, 18.329], [9.324, 0.821, 19.818], [7.981, 4.218, 23.895], [6.869, 7.877, 20.269], [6.601, 0.716, 22.417], [8.012, 2.473, 21.934], [8.195, 9.588, 19.748], [0.24, 5.967, 22.133], [10.422, 4.214, 23.948], [1.144, 0.562, 16.559], [1.355, 0.716, 22.424], [9.27, 5.963, 23.52], [0.328, 7.126, 17.769], [0.12, 8.271, 15.496], [6.604, 7.716, 22.416], [4.886, 4.472, 16.646], [3.116, 5.75, 19.878], [7.726, 4.629, 17.772], [4.236, 9.49, 18.261], [2.763, 2.462, 21.942], [7.972, 5.896, 19.696], [5.485, 2.466, 22.128], [5.65, 3.994, 18.486], [9.347, 4.452, 19.777], [9.39, 6.028, 16.05], [9.304, 9.55, 17.816], [9.454, 2.474, 17.776], [3.077, 2.45, 15.305], [4.311, 3.698, 12.491], [1.586, 0.804, 20.228], [6.647, 9.888, 15.603], [8.679, 3.523, 15.016], [4.223, 6.093, 15.936], [9.542, 7.892, 19.962], [9.205, 4.108, 16.713], [10.326, 8.999, 13.64], [7.446, 0.7, 12.02], [2.27, 9.464, 16.242], [5.25, 0.701, 16.125], [5.606, 7.906, 18.638], [4.095, 7.704, 19.885], [4.492, 1.243, 12.617], [9.026, 7.947, 16.743], [1.26, 6.686, 13.788], [6.038, 5.639, 11.924], [7.87, 1.315, 13.877]]}, "structure_after_r2SCAN": {"cell_angstrom": [10.5, 10.5, 29.0], "elements": "O O O O O O O O Si O Si O O O Si O Si O O Si O Si O O Si Si Si O O O Si O O O Si O Si O O O Si O O O O O O O O Si Si Si Si O Si O O O O Si O O Si O Si O Si O O O Si Si Hf O O Hf Hf O O O O Hf O O O O O Hf O Hf O O O O Hf O O Hf O Hf O Hf O O O O O O Hf O O O O Hf Hf Hf O Hf O O Hf O O O Hf O Hf O O O Hf Hf O O Hf O Hf O O O Hf O Hf O O O O O O O Hg O Ta O Ta Hg Hg Hg O Ta O O Ta O O O", "tags": "0010101011011011001010000001111001010101011010001010001011110011101010112121222212122121111211212112121222112222121121221121221221221121111212111111111111111111111111", "positions_angstrom": [[5.346, 7.885, 5.37], [6.791, 5.822, 5.771], [9.89, 9.671, 11.794], [0.037, 2.566, 6.586], [4.317, 2.628, 17.989], [3.437, 4.273, 8.005], [8.769, 5.736, 11.817], [1.665, 0.792, 5.618], [2.39, 8.486, 10.094], [6.775, 0.405, 10.226], [1.586, 2.216, 6.38], [7.349, 4.687, 9.891], [1.398, 9.77, 9.875], [2.336, 8.826, 7.116], [7.542, 10.014, 9.128], [1.602, 3.369, 9.684], [7.77, 0.373, 6.219], [4.191, 5.452, 5.746], [7.556, 3.581, 12.414], [1.474, 7.513, 7.593], [2.925, 7.707, 15.822], [8.383, 5.905, 6.04], [7.542, 0.557, 7.814], [5.347, 9.317, 7.566], [9.937, 8.491, 5.83], [5.214, 8.133, 8.681], [2.143, 9.734, 5.755], [10.48, 3.664, 11.735], [3.339, 5.972, 12.131], [3.992, 8.461, 9.7], [10.397, 10.24, 10.376], [5.153, 6.782, 7.766], [8.458, 3.424, 7.905], [2.179, 2.179, 11.902], [2.932, 2.97, 8.82], [5.034, 5.991, 14.111], [5.375, 6.476, 6.168], [6.249, 3.22, 14.621], [8.534, 5.994, 7.665], [2.266, 8.213, 11.69], [9.028, 3.075, 6.407], [0.772, 4.48, 16.491], [9.902, 5.007, 9.562], [8.937, 9.77, 5.92], [0.864, 6.111, 11.338], [9.098, 7.178, 5.293], [3.725, 9.862, 5.314], [1.899, 6.135, 6.813], [9.164, 9.826, 9.393], [8.52, 4.809, 8.776], [4.675, 5.301, 12.677], [2.922, 4.879, 6.574], [5.168, 9.394, 5.938], [10.449, 7.977, 7.284], [0.604, 8.122, 19.064], [0.84, 8.941, 5.051], [6.758, 8.507, 9.25], [0.018, 1.363, 10.491], [7.977, 7.375, 17.926], [0.93, 2.61, 10.948], [6.382, 10.398, 5.505], [2.355, 1.893, 7.766], [1.942, 6.746, 12.329], [3.983, 2.497, 10.022], [7.683, 2.978, 13.936], [8.192, 1.866, 5.71], [3.781, 2.376, 11.662], [2.261, 3.598, 5.782], [1.772, 7.313, 9.155], [8.988, 4.465, 5.556], [10.139, 5.144, 11.149], [7.393, 4.923, 11.499], [4.203, 2.648, 23.401], [4.248, 0.923, 19.962], [2.914, 4.401, 23.771], [1.17, 6.47, 15.768], [1.537, 4.4, 22.302], [0.415, 9.65, 22.005], [8.195, 6.143, 21.811], [8.189, 9.645, 21.81], [5.91, 6.162, 18.864], [4.199, 9.648, 23.402], [8.09, 8.602, 15.166], [5.668, 6.149, 22.004], [5.353, 7.898, 23.823], [7.054, 4.316, 20.154], [2.941, 9.648, 21.819], [2.783, 3.755, 16.741], [3.022, 5.735, 17.761], [4.779, 1.952, 14.461], [6.936, 2.447, 18.278], [8.159, 7.897, 23.763], [6.922, 0.762, 20.155], [6.832, 9.729, 18.163], [1.536, 7.901, 22.303], [1.334, 9.556, 18.667], [2.908, 0.898, 23.773], [3.098, 9.718, 19.746], [1.781, 7.638, 20.095], [4.205, 6.148, 23.399], [5.465, 7.579, 16.694], [6.788, 4.4, 22.296], [1.774, 2.682, 18.177], [10.6, 7.901, 23.827], [5.355, 4.399, 23.824], [2.911, 7.901, 23.775], [1.951, 4.454, 20.216], [4.438, 4.271, 19.866], [9.448, 9.648, 23.394], [2.945, 6.152, 21.818], [0.417, 2.65, 22.005], [5.664, 9.65, 22.006], [2.761, 5.254, 15.257], [9.45, 2.649, 23.395], [5.595, 0.902, 18.477], [8.517, 2.845, 19.602], [5.351, 0.9, 23.826], [3.037, 2.69, 19.759], [8.158, 0.901, 23.759], [10.598, 0.899, 23.823], [0.499, 1.081, 18.207], [9.487, 0.99, 19.697], [8.161, 4.402, 23.772], [7.024, 8.06, 20.153], [6.781, 0.9, 22.294], [8.192, 2.657, 21.811], [8.349, 9.768, 19.622], [0.42, 6.151, 22.01], [10.602, 4.398, 23.825], [1.229, 0.739, 16.418], [1.534, 0.9, 22.301], [9.449, 6.147, 23.397], [0.444, 7.3, 17.686], [0.254, 8.44, 15.45], [6.784, 7.9, 22.293], [4.954, 4.66, 16.566], [3.298, 5.93, 19.752], [7.854, 4.78, 17.648], [4.371, 9.647, 18.155], [2.943, 2.646, 21.82], [8.125, 6.052, 19.586], [5.665, 2.65, 22.006], [5.828, 4.155, 18.339], [9.5, 4.622, 19.629], [9.518, 6.175, 15.968], [9.419, 9.712, 17.696], [9.604, 2.643, 17.673], [3.182, 2.601, 15.212], [4.362, 3.69, 12.532], [1.749, 0.98, 20.106], [6.679, 9.942, 15.482], [8.815, 3.631, 14.906], [4.324, 6.293, 15.835], [9.703, 8.105, 19.872], [9.346, 4.266, 16.591], [10.397, 9.111, 13.598], [7.468, 0.741, 12.002], [2.374, 9.661, 16.096], [5.3, 0.774, 16.007], [5.75, 8.076, 18.542], [4.261, 7.882, 19.806], [4.532, 1.243, 12.559], [9.145, 8.117, 16.643], [1.261, 6.774, 13.761], [5.995, 5.651, 11.811], [7.979, 1.378, 13.83]]}, "run_times": ["melt and quench of 2 cells with the learned potential PET-MAD, 64 runs (166 atoms): 2,967 to 5,848 s each on 4 vCPUs (AMD EPYC, Intel Xeon).", "r²SCAN relaxation, 120 runs (166 atoms): 178 to 1,209 s each on 16 vCPUs (AMD EPYC, Intel Xeon).", "HSE06 single point, 3 runs (166 atoms): 631 to 930 s each on 16 vCPUs (AMD EPYC, Intel Xeon)."]}